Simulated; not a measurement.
{"formula": "NbSbO4", "space_group": "Pnna", "property": "infrared spectrum", "method": {"name": "r²SCAN, from the harmonic vibrations at Γ and the Born charges", "program": "dft", "known_error": "In our tests of r²SCAN on 200 measured infrared and Raman lines of 41 crystals, half of the frequencies were within 1.6% and nine in ten within 7%, soft ones worst, but no intensity was compared with a measurement."}, "notes": ["By symmetry, the optical modes are 8Ag + 9B1g + 10B2g + 9B3g, seen in Raman spectra alone; 8B1u + 9B2u + 8B3u, seen in infrared spectra alone; and 8Au, seen in neither.", "Only a few kinds of bond are examined in naming a mode's motion, so it may also stretch others.", "The lines are at their harmonic, transverse frequencies, and a negative one is imaginary. Stability away from Γ wasn't calculated. Intensities are areas, averaged over directions and for a mole of the formula as it's written. A relative one has the largest as 100, and is null where symmetry forbids the line. Brackets give the direction of the field that is absorbed. Only the main shares of the kinetic energy are given.", "The values leave out spin–orbit coupling.", "The remaining notes are on the crystal's structure and ground state.", "The gap in r²SCAN is typically 20 to 30% too narrow, by our tests."], "caution": "Some of these results are doubtful; see the notes after them.", "values": {"infrared_active_lines": 25, "strongest_line_cm-1": null, "as_calculated_for_the_unstable_structure": {"strongest_line_cm-1": 528, "its_intensity_km_per_mol": 2504, "total_intensity_km_per_mol": 10794, "highest_polar_longitudinal_frequency_cm-1": 818, "lines": [{"frequency_cm-1": -39, "symmetry": "B2u (∥ b)", "relative_intensity": 9, "raman_active": false, "kinetic_energy": "Sb 48%, O 47%"}, {"frequency_cm-1": 43, "symmetry": "B2g", "relative_intensity": null, "raman_active": true, "kinetic_energy": "Sb 63%, O 20%, Nb 17%"}, {"frequency_cm-1": 72, "symmetry": "B1g", "relative_intensity": null, "raman_active": true, "kinetic_energy": "O 98%"}, {"frequency_cm-1": 77, "symmetry": "B2u (∥ b)", "relative_intensity": 15, "raman_active": false, "kinetic_energy": "O 71%, Sb 27%"}, {"frequency_cm-1": 86, "symmetry": "Ag", "relative_intensity": null, "raman_active": true, "kinetic_energy": "Nb 75%, O 25%"}, {"frequency_cm-1": 86, "symmetry": "B3g", "relative_intensity": null, "raman_active": true, "kinetic_energy": "Sb 99%"}, {"frequency_cm-1": 91, "symmetry": "B2g", "relative_intensity": null, "raman_active": true, "kinetic_energy": "Nb 50%, Sb 37%"}, {"frequency_cm-1": 98, "symmetry": "B3u (∥ a)", "relative_intensity": 0, "raman_active": false, "kinetic_energy": "Sb 51%, Nb 37%"}, {"frequency_cm-1": 103, "symmetry": "Au", "relative_intensity": null, "raman_active": false, "kinetic_energy": "Sb 87%"}, {"frequency_cm-1": 113, "symmetry": "B2u (∥ b)", "relative_intensity": 24, "raman_active": false, "kinetic_energy": "O 44%, Sb 43%"}, {"frequency_cm-1": 120, "symmetry": "B1u (∥ c)", "relative_intensity": 0, "raman_active": false, "kinetic_energy": "Nb 49%, Sb 36%, O 15%"}, {"frequency_cm-1": 124, "symmetry": "B2g", "relative_intensity": null, "raman_active": true, "kinetic_energy": "Nb 56%, Sb 41%"}, {"frequency_cm-1": 135, "symmetry": "B1g", "relative_intensity": null, "raman_active": true, "kinetic_energy": "Nb 45%, O 28%, Sb 27%"}, {"frequency_cm-1": 154, "symmetry": "B3u (∥ a)", "relative_intensity": 6, "raman_active": false, "kinetic_energy": "O 63%, Sb 37%"}, {"frequency_cm-1": 159, "symmetry": "B1u (∥ c)", "relative_intensity": 32, "raman_active": false, "kinetic_energy": "O 82%, Nb 16%"}, {"frequency_cm-1": 161, "symmetry": "B2g", "relative_intensity": null, "raman_active": true, "kinetic_energy": "O 79%"}, {"frequency_cm-1": 181, "symmetry": "B3g", "relative_intensity": null, "raman_active": true, "kinetic_energy": "Sb 62%, O 33%"}, {"frequency_cm-1": 188, "symmetry": "B1g", "relative_intensity": null, "raman_active": true, "kinetic_energy": "Sb 45%, Nb 28%, O 26%"}, {"frequency_cm-1": 191, "symmetry": "Ag", "relative_intensity": null, "raman_active": true, "kinetic_energy": "Sb 74%, O 25%"}, {"frequency_cm-1": 193, "symmetry": "B3u (∥ a)", "relative_intensity": 2, "raman_active": false, "kinetic_energy": "Sb 58%, O 38%"}, {"frequency_cm-1": 205, "symmetry": "B2g", "relative_intensity": null, "raman_active": true, "kinetic_energy": "O 86%"}, {"frequency_cm-1": 214, "symmetry": "B1u (∥ c)", "relative_intensity": 6, "raman_active": false, "kinetic_energy": "Nb 82%"}, {"frequency_cm-1": 214, "symmetry": "B2u (∥ b)", "relative_intensity": 2, "raman_active": false, "kinetic_energy": "O 92%"}, {"frequency_cm-1": 220, "symmetry": "B3g", "relative_intensity": null, "raman_active": true, "kinetic_energy": "O 53%, Nb 24%, Sb 23%"}, {"frequency_cm-1": 225, "symmetry": "Au", "relative_intensity": null, "raman_active": false, "kinetic_energy": "O 65%, Nb 35%"}, {"frequency_cm-1": 230, "symmetry": "Ag", "relative_intensity": null, "raman_active": true, "kinetic_energy": "O 75%, Sb 22%"}, {"frequency_cm-1": 244, "symmetry": "B3g", "relative_intensity": null, "raman_active": true, "kinetic_energy": "O 89%"}, {"frequency_cm-1": 265, "symmetry": "B3u (∥ a)", "relative_intensity": 16, "raman_active": false, "kinetic_energy": "O 85%, Nb 15%"}, {"frequency_cm-1": 266, "symmetry": "Ag", "relative_intensity": null, "raman_active": true, "kinetic_energy": "O 83%, Nb 17%"}, {"frequency_cm-1": 266, "symmetry": "B2g", "relative_intensity": null, "raman_active": true, "kinetic_energy": "Nb 46%, Sb 38%, O 16%"}, {"frequency_cm-1": 268, "symmetry": "B1g", "relative_intensity": null, "raman_active": true, "kinetic_energy": "O 73%"}, {"frequency_cm-1": 270, "symmetry": "B2u (∥ b)", "relative_intensity": 15, "raman_active": false, "kinetic_energy": "Nb 42%, O 36%, Sb 21%"}, {"frequency_cm-1": 292, "symmetry": "B1g", "relative_intensity": null, "raman_active": true, "kinetic_energy": "Nb 61%, O 29%"}, {"frequency_cm-1": 298, "symmetry": "B2u (∥ b)", "relative_intensity": 2, "raman_active": false, "kinetic_energy": "Nb 50%, O 42%"}, {"frequency_cm-1": 298, "symmetry": "B3u (∥ a)", "relative_intensity": 51, "raman_active": false, "kinetic_energy": "O 91%"}, {"frequency_cm-1": 309, "symmetry": "B1u (∥ c)", "relative_intensity": 2, "raman_active": false, "kinetic_energy": "O 89%"}, {"frequency_cm-1": 329, "symmetry": "Au", "relative_intensity": null, "raman_active": false, "kinetic_energy": "O 93%"}, {"frequency_cm-1": 350, "symmetry": "B2u (∥ b)", "relative_intensity": 13, "raman_active": false, "kinetic_energy": "O 67%, Nb 30%"}, {"frequency_cm-1": 355, "symmetry": "B2g", "relative_intensity": null, "raman_active": true, "kinetic_energy": "O 93%"}, {"frequency_cm-1": 359, "symmetry": "Au", "relative_intensity": null, "raman_active": false, "kinetic_energy": "O 55%, Nb 45%"}, {"frequency_cm-1": 360, "symmetry": "B1u (∥ c)", "relative_intensity": 14, "raman_active": false, "kinetic_energy": "O 88%"}, {"frequency_cm-1": 370, "symmetry": "Ag", "relative_intensity": null, "raman_active": true, "kinetic_energy": "O 99%"}, {"frequency_cm-1": 377, "symmetry": "B3g", "relative_intensity": null, "raman_active": true, "kinetic_energy": "Nb 57%, O 43%"}, {"frequency_cm-1": 388, "symmetry": "B3u (∥ a)", "relative_intensity": 16, "raman_active": false, "kinetic_energy": "O 99%"}, {"frequency_cm-1": 394, "symmetry": "B3g", "relative_intensity": null, "raman_active": true, "kinetic_energy": "O 97%"}, {"frequency_cm-1": 397, "symmetry": "Au", "relative_intensity": null, "raman_active": false, "kinetic_energy": "O 99%"}, {"frequency_cm-1": 406, "symmetry": "B1g", "relative_intensity": null, "raman_active": true, "kinetic_energy": "O 79%, Nb 21%"}, {"frequency_cm-1": 423, "symmetry": "B1u (∥ c)", "relative_intensity": 3, "raman_active": false, "kinetic_energy": "O 99%", "motion": "stretches Nb–O"}, {"frequency_cm-1": 425, "symmetry": "B3g", "relative_intensity": null, "raman_active": true, "kinetic_energy": "O 91%"}, {"frequency_cm-1": 427, "symmetry": "B2g", "relative_intensity": null, "raman_active": true, "kinetic_energy": "O 96%"}, {"frequency_cm-1": 434, "symmetry": "Ag", "relative_intensity": null, "raman_active": true, "kinetic_energy": "O 97%"}, {"frequency_cm-1": 442, "symmetry": "B1g", "relative_intensity": null, "raman_active": true, "kinetic_energy": "O 92%"}, {"frequency_cm-1": 503, "symmetry": "Au", "relative_intensity": null, "raman_active": false, "kinetic_energy": "O 82%, Nb 17%"}, {"frequency_cm-1": 518, "symmetry": "B2u (∥ b)", "relative_intensity": 39, "raman_active": false, "kinetic_energy": "O 95%", "motion": "stretches Nb–O"}, {"frequency_cm-1": 528, "symmetry": "B1u (∥ c)", "relative_intensity": 100, "raman_active": false, "kinetic_energy": "O 95%", "motion": "stretches Nb–O"}, {"frequency_cm-1": 547, "symmetry": "B2g", "relative_intensity": null, "raman_active": true, "kinetic_energy": "O 95%", "motion": "stretches Nb–O"}, {"frequency_cm-1": 592, "symmetry": "Au", "relative_intensity": null, "raman_active": false, "kinetic_energy": "O 94%"}, {"frequency_cm-1": 606, "symmetry": "B2g", "relative_intensity": null, "raman_active": true, "kinetic_energy": "O 98%", "motion": "stretches Nb–O"}, {"frequency_cm-1": 608, "symmetry": "B3u (∥ a)", "relative_intensity": 52, "raman_active": false, "kinetic_energy": "O 95%", "motion": "stretches Nb–O"}, {"frequency_cm-1": 612, "symmetry": "Ag", "relative_intensity": null, "raman_active": true, "kinetic_energy": "O 96%", "motion": "stretches Nb–O"}, {"frequency_cm-1": 620, "symmetry": "B3g", "relative_intensity": null, "raman_active": true, "kinetic_energy": "O 95%", "motion": "stretches Nb–O"}, {"frequency_cm-1": 623, "symmetry": "B1u (∥ c)", "relative_intensity": 0, "raman_active": false, "kinetic_energy": "O 95%", "motion": "stretches Nb–O"}, {"frequency_cm-1": 695, "symmetry": "B3u (∥ a)", "relative_intensity": 5, "raman_active": false, "kinetic_energy": "O 95%", "motion": "stretches Nb–O"}, {"frequency_cm-1": 701, "symmetry": "B1g", "relative_intensity": null, "raman_active": true, "kinetic_energy": "O 91%", "motion": "stretches Nb–O"}, {"frequency_cm-1": 718, "symmetry": "B2u (∥ b)", "relative_intensity": 4, "raman_active": false, "kinetic_energy": "O 83%, Nb 17%", "motion": "stretches Nb–O"}, {"frequency_cm-1": 729, "symmetry": "Ag", "relative_intensity": null, "raman_active": true, "kinetic_energy": "O 99%", "motion": "stretches Nb–O"}, {"frequency_cm-1": 765, "symmetry": "B1g", "relative_intensity": null, "raman_active": true, "kinetic_energy": "O 83%, Nb 16%", "motion": "stretches Nb–O"}, {"frequency_cm-1": 916, "symmetry": "B3g", "relative_intensity": null, "raman_active": true, "kinetic_energy": "O 98%", "motion": "stretches Nb–O"}, {"frequency_cm-1": 917, "symmetry": "Au", "relative_intensity": null, "raman_active": false, "kinetic_energy": "O 98%", "motion": "stretches Nb–O"}]}}, "structure": {"cell": {"a": 5.585, "b": 11.889, "c": 4.994}, "sites": [["Nb", "4d", 0.1358, 0.25, 0.25], ["Sb", "4c", 0.25, 0, 0.6929], ["O", "8e", 0.0792, 0.0949, 0.4175], ["O", "8e", 0.1537, 0.6991, 0.5078]], "relaxed_in": "r²SCAN", "starting_structure": "a calculated one from the Materials Project"}, "ground_state": {"method": "r²SCAN", "program": "dft", "energy_above_hull_meV_per_atom": 0, "magnetic_order": "none"}, "notes_on_the_results": {"notes": ["No line or strength counts as a value, since the structure is unstable.", "The Born charges, as means over directions and each element's atoms, are 7.54 for Nb, 4.13 for Sb and −2.92 for O. A line's dipole needn't follow from the mean Born charges, since their principal values run from 3.41 to 4.87 for Sb and from −5.96 to −0.96 for O.", "An imaginary frequency means that in r²SCAN the crystal would distort along that vibration. Moving the atoms along the vibration at 39i cm⁻¹ would lower the space group to Pna2_1."]}, "run_times": {"this_property": ["r²SCAN DFPT Γ-point phonons, permittivity and Born charges with their ground state (24 atoms, 24 k-points, further k-points of its own for the field's response): 1.9 min on 16 vCPUs (Intel Xeon).", "r²SCAN DFPT Γ-point phonons with their ground state (24 atoms, 120 k-points): 3.9 min on 16 vCPUs (Intel Xeon).", "Together these used 93 vCPU-minutes."]}}